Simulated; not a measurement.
{"formula": "K2NaGaAs2", "space_group": "Ibam", "property": "phonon spectrum", "method": {"name": "harmonic phonons by finite displacements in r²SCAN+rVV10", "program": "The DFT code for the forces and phonopy 4.13 for the interpolation, with our own scripts for the force constants and sums", "known_error": "In our tests of r²SCAN on insulators without moments, the highest optical frequency at Γ, without any longitudinal shift, was typically 1.3% from the measured one (91 crystals) and the entropy at 298 K 1.2% (62), with nine in ten within about 6 and 4%, but one soft polar mode was 30% too low."}, "notes": ["The force constants are from frozen waves at 5 distinct wavevectors, on a superlattice that is at least 13 Å across.", "The LO–TO splitting is from Born charges and ε∞ found by perturbation theory with r²SCAN.", "The optical frequencies at Γ are without the shift of the longitudinal modes.", "The sums over the modes are given whether or not the crystal survives to each temperature, and leave out anharmonicity and thermal expansion.", "An instability between the calculated wavevectors could be missed, as could a weak one to a uniform strain.", "The Debye temperature is that of a Debye spectrum with the same mean frequency, and can lie far from the usual one, which rests on the sound waves.", "The dispersion's lines are in the reciprocal axes of the conventional cell, and run from Γ up to the wave that doubles the primitive cell. A point with * is interpolated, which is least sure for the lowest branches, and can make a real mode imaginary. At ζ = 0 the longitudinal modes have their shift for that direction.", "Wavevectors q are in the reciprocal axes of the conventional cell. After ≡ comes the shortest equivalent one.", "The remaining notes are on the crystal's structure and ground state.", "The gap in r²SCAN+rVV10 is typically 20 to 30% too narrow, by our tests."], "structure": {"cell": {"a": 6.671, "b": 14.743, "c": 6.535}, "sites": [["K", "8j", 0.2401, 0.1727, 0], ["Na", "4a", 0, 0, 0.25], ["Ga", "4b", 0.5, 0, 0.25], ["As", "8j", 0.2032, 0.4046, 0]], "relaxed_in": "r²SCAN+rVV10", "starting_structure": "a measured one from the Crystallography Open Database"}, "values": {"has_imaginary_modes": false, "highest_frequency_cm-1": 235, "optical_frequencies_at_gamma_cm-1": [79, 80, 83, 90, 92, 92, 95, 99, 100, 106, 114, 118, 118, 125, 129, 131, 134, 140, 143, 145, 148, 158, 165, 173, 181, 185, 190, 195, 209, 217, 225, 225, 232], "highest_longitudinal_frequency_at_gamma_cm-1": 233, "frequencies_at_zone_boundary_cm-1": {"q = (0, 0, 1) ≡ (0, 1, 0)": [29, 32, 64, 72, 73, 80, 84, 101, 103, 104, 104, 104, 105, 106, 107, 116, 120, 122, 132, 133, 135, 145, 148, 157, 159, 166, 175, 181, 184, 189, 197, 209, 216, 228, 234, 235], "q = (1/2, 1/2, 0)": [47, 52, 55, 68, 75, 78, 83, 88, 95, 99, 99, 103, 103, 104, 112, 114, 129, 133, 137, 139, 143, 145, 147, 148, 163, 168, 174, 180, 181, 190, 204, 209, 220, 222, 232, 232], "q = (0, 1/2, 1/2)": [52, 52, 72, 72, 79, 79, 85, 85, 95, 95, 99, 99, 110, 110, 115, 115, 122, 122, 129, 129, 141, 141, 160, 160, 163, 163, 183, 183, 195, 195, 200, 200, 220, 220, 230, 230], "q = (1/2, 0, 1/2)": [67, 67, 69, 69, 74, 74, 86, 86, 88, 88, 94, 94, 100, 100, 108, 108, 125, 125, 136, 136, 145, 145, 164, 164, 175, 175, 185, 185, 197, 197, 206, 206, 211, 211, 219, 219]}, "dispersion_cm-1": {"(ζ, 0, 0)": {"ζ = 0": [0, 0, 0, 80, 82, 83, 90, 92, 92, 95, 99, 100, 107, 114, 118, 122, 125, 129, 134, 134, 140, 143, 145, 148, 158, 165, 173, 181, 185, 190, 209, 217, 222, 225, 230, 232], "ζ = 1/2*": [47, 54, 59, 61, 76, 78, 83, 84, 97, 99, 101, 101, 102, 106, 114, 118, 121, 132, 137, 141, 144, 145, 147, 148, 163, 169, 174, 180, 181, 190, 204, 209, 219, 227, 229, 232], "ζ = 1": [29, 32, 64, 72, 73, 80, 84, 101, 103, 104, 104, 104, 105, 106, 107, 116, 120, 122, 132, 133, 135, 145, 148, 157, 159, 166, 175, 181, 184, 189, 197, 209, 216, 228, 234, 235]}, "(0, ζ, 0)": {"ζ = 0": [0, 0, 0, 79, 80, 83, 90, 92, 92, 95, 100, 105, 107, 116, 118, 118, 125, 129, 131, 140, 143, 145, 148, 156, 158, 165, 173, 181, 185, 191, 195, 209, 217, 225, 232, 233], "ζ = 1/2*": [19, 21, 40, 76, 81, 81, 86, 88, 99, 100, 102, 105, 106, 117, 117, 120, 120, 123, 132, 136, 138, 145, 148, 157, 158, 165, 174, 181, 184, 190, 196, 209, 217, 227, 233, 234], "ζ = 1": [29, 32, 64, 72, 73, 80, 84, 101, 103, 104, 104, 104, 105, 106, 107, 116, 120, 122, 132, 133, 135, 145, 148, 157, 159, 166, 175, 181, 184, 189, 197, 209, 216, 228, 234, 235]}, "(0, 0, ζ)": {"ζ = 0": [0, 0, 0, 79, 80, 83, 92, 92, 95, 96, 99, 100, 107, 114, 118, 118, 125, 129, 131, 134, 140, 143, 147, 148, 158, 165, 173, 185, 190, 195, 209, 217, 225, 225, 232, 233], "ζ = 1/2*": [49, 55, 69, 73, 78, 81, 84, 88, 93, 95, 97, 103, 106, 109, 115, 119, 120, 124, 130, 132, 133, 143, 160, 161, 162, 165, 183, 184, 194, 195, 200, 200, 222, 222, 227, 230], "ζ = 1": [29, 32, 64, 72, 73, 80, 84, 101, 103, 104, 104, 104, 105, 106, 107, 116, 120, 122, 132, 133, 135, 145, 148, 157, 159, 166, 175, 181, 184, 189, 197, 209, 216, 228, 234, 235]}}, "density_of_states": {"bin_width_cm-1": 20, "percent_of_modes": [0, 1, 5, 9, 15, 14, 12, 8, 9, 9, 9, 8]}, "mean_frequency_cm-1": 135, "mean_frequency_by_element_cm-1": {"K": 106, "Na": 180, "Ga": 154, "As": 133}, "debye_temperature_of_the_mean_frequency_K": 260, "widest_gap_cm-1": 0, "zero_point_energy_meV_per_atom": 25.2, "vibrational_free_energy_meV_per_atom": {"50 K": 24, "100 K": 19, "200 K": -4, "298 K": -38, "600 K": -187, "1000 K": -445}, "vibrational_entropy_J_per_K_mol_atoms": {"50 K": 4.8, "100 K": 14.4, "200 K": 28.9, "298 K": 38.3, "600 K": 55.3, "1000 K": 68.0}, "isochoric_heat_capacity_J_per_K_mol_atoms": {"50 K": 9.5, "100 K": 18.1, "200 K": 22.8, "298 K": 24.0, "600 K": 24.7, "1000 K": 24.9}, "isochoric_specific_heat_at_298_K_J_per_g_K": 0.448, "mean_on_site_force_constant_N_per_m": {"K": 28, "Na": 47, "Ga": 111, "As": 90}, "rms_displacement_along_one_axis_at_298_K_Å": {"K": 0.152, "Na": 0.134, "Ga": 0.107, "As": 0.111}, "rms_displacement_along_one_axis_at_0_K_Å": {"K": 0.067, "Na": 0.068, "Ga": 0.045, "As": 0.046}, "rms_displacement_by_axis_at_298_K_Å": {"K": {"a": 0.152, "b": 0.144, "c": 0.16}, "Na": {"a": 0.124, "b": 0.153, "c": 0.124}, "Ga": {"a": 0.109, "b": 0.112, "c": 0.1}, "As": {"a": 0.112, "b": 0.119, "c": 0.103}}}, "ground_state": {"method": "r²SCAN+rVV10", "program": "dft", "energy_above_hull_meV_per_atom": 0, "magnetic_order": "none"}, "notes_on_the_results": {"notes": ["The zone's boundary is listed only where a wave doubles the cell. The softest mode there has 53% of its kinetic energy on As, 27% on Ga and 12% on K, and moves the atoms mostly along c.", "The spectrum has no gap wider than 6 cm⁻¹."]}, "run_times": {"this_property": ["r²SCAN+rVV10 single point (12 atoms, 128 k-points): 22 s on 4 vCPUs (AMD EPYC).", "r²SCAN+rVV10 single point, 48 runs: from 8 s (12 atoms, 128 k-points) to 55 s (24 atoms, 64 k-points) on 16 vCPUs, summing to 23 min.", "r²SCAN DFPT permittivity and Born charges with their ground state (12 atoms, 75 k-points, further k-points of its own for the field's response): 4.5 min on 4 vCPUs (Intel Xeon Platinum 8488C).", "phonopy, phonon spectrum and thermal properties from given force constants (12 atoms): 4 s on 4 vCPUs (AMD EPYC).", "phonopy, phonon density of states from given force constants (12 atoms): 3 s on 4 vCPUs (AMD EPYC).", "phonopy, phonon dispersion from given force constants (12 atoms): 1 s on 4 vCPUs (AMD EPYC).", "Together these used 6.5 vCPU-hours."]}}